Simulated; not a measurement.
{"formula": "K2ReI6", "space_group": "P2_1/c", "property": "magnetic ordering temperature, exchange couplings and magnons", "method": {"name": "r²SCAN+rVV10 fit to collinear orders' energies, with a classical Monte Carlo", "program": "The DFT code and UppASD 6.0.2", "known_error": "On insulators in our tests, it came within a quarter of the measured ordering temperature for 8 of 17, and was mostly too high."}, "notes": ["The couplings are from the energies of collinear orders, with the relaxed crystal held. 13 runs were made, in cells of up to 36 atoms. The k-meshes have 8 to 18 points.", "The magnons are from linear spin-wave theory without anisotropy.", "The Curie–Weiss temperature is much rougher than an ordering temperature, and can have the wrong sign where couplings compete.", "A coupling's neighbours are the number of such pairs that an atom of its first site has, on average.", "With the same couplings, quantum spins S would have mean-field and Curie–Weiss temperatures (S + 1)/S times as large as these classical ones.", "The values leave out spin–orbit coupling.", "The remaining notes are on the crystal's structure and ground state.", "Without a U, the gap in r²SCAN+rVV10 of a compound with moments on an open d shell can be several times too narrow.", "With spin–orbit coupling a gap in r²SCAN+rVV10 is usually too narrow, so it needn't be nearer the real one than the gap without.", "The magnetic orders were compared without spin–orbit coupling, which is strong on Re, and can change which is lowest.", "r²SCAN+rVV10 can choose the wrong magnetic order, or give one to a crystal that really has none."], "caution": "Some of these results are doubtful; see the notes after them.", "values": {"neel_temperature_K": 17, "mean_field_temperature_K": 31, "curie_weiss_temperature_K": -78, "model_keeps_the_order": true, "magnon_bandwidth_meV": 9.4, "fastest_magnon_speed_km_per_s": 7.9, "slowest_magnon_speed_km_per_s": 1.8, "mean_spins_with_what_they_induce_μB": {"Re": 3.0}, "chief_couplings": [{"pair": "Re–Re", "distance_Å": 7.73, "neighbours": 2, "spins": "parallel", "J_meV": -1.44}, {"pair": "Re–Re", "distance_Å": 7.85, "neighbours": 4, "spins": "opposed", "J_meV": -1.82}, {"pair": "Re–Re", "distance_Å": 7.9, "neighbours": 4, "spins": "opposed", "J_meV": -1.7}, {"pair": "Re–Re", "distance_Å": 7.99, "neighbours": 2, "spins": "parallel", "J_meV": -1.58}]}, "structure": {"cell": {"a": 7.733, "b": 7.987, "c": 13.521, "beta": 124.38}, "sites": [["K", "4e", 0.2763, 0.0705, 0.7504], ["Re", "2a", 0, 0, 0], ["I", "4e", 0.1691, 0.5001, 0.7405], ["I", "4e", 0.2215, 0.7146, 0.0296], ["I", "4e", 0.3247, 0.1932, 0.0365]], "relaxed_in": "r²SCAN+rVV10", "starting_structure": "a measured one from the Crystallography Open Database"}, "ground_state": {"method": "r²SCAN+rVV10", "program": "dft", "energy_above_hull_meV_per_atom": 0, "magnetic_order": "antiferromagnetic"}, "notes_on_the_results": {"notes": ["They are fitted to E = −Σ J e·e over pairs of unit vectors, so a positive J favours parallel spins. There are 4 couplings, out to 8.0 Å, which take in those of longer bonds. The fit misses the energies by 0.26 meV per spin, where those energies span 14 meV per spin. So large a misfit could hide weak couplings that matter, so the results are rough.", "All of one atom's couplings add up to: Re +8.01 meV. In such a sum each counts as positive where it favours this order. In the model, parallel spins lie 14 meV per spin above this order, with the structure held.", "In the model this order is stable against every small turn, so no spiral, canting or other order lies lower.", "Couplings that oppose this order cancel 43% of those that favour it. The Monte Carlo's figure is sensitive to errors in that share.", "The remaining notes are on the crystal's structure and ground state.", "The crystal's relaxation began in space group Pc with 18 atoms in the primitive cell, and ended within 0.03 Å of the higher symmetry of space group P2_1/c.", "The ground state's band edges weren't searched for again with spin–orbit coupling, so its gap with that may be too wide."]}, "run_times": {"this_property": ["r²SCAN+rVV10 single point, 13 runs (spin-polarised): from 15 s (18 atoms, 18 k-points) to 29 s (36 atoms, 8 k-points) on 16 vCPUs (AMD EPYC), summing to 4.9 min.", "UppASD, classical Heisenberg Monte Carlo temperature scan with the model's ground state and spin waves (2 spins and 12 couplings per cell, supercells of some thousands of spins): 25 s on 16 vCPUs (AMD EPYC).", "Together these used 85 vCPU-minutes."]}}